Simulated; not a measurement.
{"formula": "Hf3C2N", "space_group": "Immm", "property": "phonon-limited electrical resistivity", "method": {"name": "Harmonic phonons and their coupling to the electrons by linear response in r²SCAN, without spin–orbit coupling, and then the Boltzmann equation, whose result our own script scales to the converged plasma energy", "program": "dft", "known_error": "In our tests it gave 0.35 to 1.6 times the measured resistivities of 37 compounds, and typically 0.85 times."}, "notes": ["The mesh of phonons stands for a supercell 11 Å wide. The electrons' smearing of 0.4 eV, with which the phonons were calculated, can hide a weak charge-density wave. For the sums over the Fermi surface, the phonons and their coupling were interpolated onto a much denser mesh.", "The resistivity that is given without an axis is the inverse of the conductivity's mean over directions, the mean free path is a mean too, and the plasma energy a root mean square.", "In our tests on 20 superconductors, λ in r²SCAN was typically 1.5 times the value inferred from experiment."], "caution": "Some of these results are doubtful; see the notes after them.", "values": {"resistivity_300K_microohm_cm": 11, "resistivity_by_axis_300K_microohm_cm": {"a": 11, "b": 10, "c": 12}, "resistivity_rise_300K_percent_per_K": 0.48, "resistivity_77K_microohm_cm": 1.0, "resistivity_of_8nm_wire_along_best_of_three_axes_300K_microohm_cm": 19, "current_weighted_mean_free_path_300K_nm": 13, "drude_lifetime_300K_fs": 13, "electronic_thermal_conductivity_by_wiedemann_franz_300K_W_per_m_K": 65, "plasma_energy_eV": 5.8, "plasma_energy_by_axis_eV": {"a": 5.8, "b": 6.1, "c": 5.6}, "root_mean_square_fermi_speed_1e6_m_per_s": 0.95, "states_of_both_spins_at_fermi_level_per_eV_per_atom": 0.18, "electron_phonon_coupling_lambda": 0.36, "transport_electron_phonon_coupling": 0.43, "phonon_energy_below_which_half_of_the_transport_coupling_lies_meV": 26, "phonon_energy_below_which_half_of_the_resistivity_at_77K_lies_meV": 18}, "structure": {"cell": {"a": 3.257, "b": 4.599, "c": 9.773}, "sites": [["Hf", "2a", 0, 0, 0], ["Hf", "4i", 0, 0, 0.3316], ["C", "4j", 0.5, 0, 0.167], ["N", "2d", 0.5, 0, 0.5]], "relaxed_in": "r²SCAN", "starting_structure": "a calculated one from the Alexandria database"}, "ground_state": {"method": "r²SCAN", "program": "dft", "energy_above_hull_meV_per_atom": 0, "magnetic_order": "none"}, "notes_on_the_results": {"notes": ["In μΩ cm, the resistivity is 1207 times the transport coupling, λ_tr, over the square of the plasma energy in eV, times 0.77 for how fully 300 K excites the phonons, and times 0.96 for the rest: the current favours the states that scatter least, and the bands change within kT of the Fermi level. The rise with temperature and the value at 77 K are by Ziman's formula, which at 77 K lay 10 to 80% above the full Boltzmann equation in our tests.", "The wire is a square one along b, the best of three directions at right angles, whose walls scatter every electron diffusely. Wires in other directions may differ: in our two tests on cubic metals, they gave up to 7% more in NiAl, and about twice as much in ReO₃.", "The mean free path isn't scaled to the converged plasma energy, and its convergence with the mesh for the Fermi surface wasn't checked. With an eighth of the points on the mesh for the Fermi surface, the resistivity comes out 2% lower, and the wire's differs by 1%. The full mesh's density of states is within 3% of the converged one. The phonons' own mesh wasn't refined. At q = (0, 0.5, 0.5) and q = (0.5, 0, 0.5) in the reciprocal axes of the cell that is given, where a distortion would double the primitive cell, the phonons are merely interpolated, so an instability there could be missed."]}, "run_times": {"this_property": ["r²SCAN single point, 2 runs (6 atoms): 5 s (128 k-points) and 13 s (1,125 k-points) on 4 vCPUs (Intel Xeon).", "r²SCAN relaxation (6 atoms, 540 k-points, 4 steps): 14 s on 4 vCPUs (Intel Xeon).", "r²SCAN DFPT electron–phonon coupling with its ground state, Boltzmann resistivity and Eliashberg equations (6 atoms, 432 k-points, 16-point q-mesh, 8,192-point fine k- and q-mesh): 88 min on 60 vCPUs (Intel Xeon).", "Together these used 88 vCPU-hours."]}}